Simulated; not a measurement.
{"material": "amorphous SiO₂/largely crystalline HfO₂ with an oxide layer of 50% W and 50% Zr, at 10.9×10¹⁴ cations/cm²", "family": "thinner and thicker dipole layers between amorphous silica and largely crystalline hafnia", "design": {"dopant": "Zr", "codopant": "W", "share": 50, "cations": 12}, "added_cations_1e14_per_cm2": {"W": 5.44, "Zr": 5.44}, "method": "Learned potentials made this structure. NEP89 quenched the two films, and PET-MAD relaxed them, and then, with every mass set to 25 u, melted the middle of the stack at 5000 K, held it at 3200 K for 4.5 ps, cooled it to 1400 K in 9 ps and then to 100 K, and relaxed it. r²SCAN at 500 eV (PAW, Γ point, dipole correction) then relaxed it for up to 12 steps, towards 0.12 eV/Å. Atoms tagged 0 stayed where the potentials put them, and those tagged 2 moved as one body. The undoped stacks' and crystalline oxides' values were calculated beforehand in the DFT code, with the same PAW files. A threshold shift is the vacuum step of a blank, which is the same stack with a layer of HfO₂, less this stack's. The blank's layer has as many cations as this one. What HSE06 adds to the blank is taken from a blank with eight. No cell was tested for whether bonds still join the silica to the hafnia.", "check_against_measurements": "At this dose the method failed its check. With La, Al and Y, mean shifts from the blank were 0.37 V off, where predicting no shift gives 0.29, though the three came out in the measured order. From the stack with no layer, which wasn't the check's zero, they were 0.20 V off. The measured values were interpolated or scaled from other doses, and the other elements and quantities are unchecked at this one. No measured shift was compared for W. No measured shift was compared for Zr.", "limits": "There is no silicon channel, gate metal or fixed charge, and the layer was put at the interface by hand. The potentials have no explicit long-range electrostatics. PET-MAD's energies favour large dipoles more than r²SCAN's do, so it probably exaggerates differences between layers. The slab's free faces can set its gap. The melt's height is fixed by an assumed volume for each oxide, which the added thickness mostly repeats.", "note": "This is one small glass. Its step scatters from glass to glass by 0.6 to 1.2 V, depending on the layer, so only the mean of many is a prediction. A state's shares are as the DFT code divides it among the atoms, and another division would give other shares.", "zero_of_the_shifts": "The blank only adds HfO₂ to HfO₂, which should shift nothing, yet its vacuum step lies 0.41 ± 0.05 V from that of the stack with no layer, for an unknown cause. So the zero of these shifts is unsure by about that much, and those from the blank were mostly more negative than the measured ones. This layer's mean shift is negative from the blank and positive from the stack with no layer, so the calculation doesn't show which way it moves a threshold.", "threshold_shift_of_all_cells_V": {"mean": -0.16, "standard_error": 0.068, "cells": 128, "mean_from_the_stack_with_no_layer": 0.25}, "r2SCAN": {"vacuum_step_hafnia_less_silica_eV": -1.596, "slab_gap_eV": 3.101, "highest_filled_state_shares": {"O": 0.94, "Si": 0.0, "Hf": 0.02, "W": 0.01, "Zr": 0.03}, "lowest_empty_state_shares": {"O": 0.4, "Si": 0.0, "Hf": 0.03, "W": 0.54, "Zr": 0.03}, "threshold_shift_V": -0.428, "largest_force_left_eV_per_angstrom": 0.101, "dopants": {"W": {"effective_coordination_number": 4.44, "oxygen_bond_angstrom": 1.82, "share_of_its_oxygens_on_Si": 0.12, "share_of_its_oxygens_on_Hf": 0.38}, "Zr": {"effective_coordination_number": 5.33, "oxygen_bond_angstrom": 2.095, "share_of_its_oxygens_on_Si": 0.17, "share_of_its_oxygens_on_Hf": 0.45}}, "Si_O_Si_bridges": 44, "oxygens_on_one_Si": 8, "O_O_bonds": 0}, "structure_from_the_learned_potentials": {"cell_angstrom": [10.5, 10.5, 32.0], "elements": "O Si Si Si O O O Si O O O O O O O Si O O Si Si O O Si O O Si O O Si O Si O Si O Si O O O Si O O O O O Si Si O O O Si O O O O Si O O Si O O O O O Si O Si O Si Si Si O O O O O Hf O Hf O O Hf Hf Hf Hf Hf O O O Hf O O O O Hf O Hf O O O O O O O O O O O O O Hf O Hf Hf O Hf Hf O O O O Hf Hf O O O Hf O O Hf O Hf Hf Hf O O O Hf O O O O Hf O O W Zr W O O O O O O O O O O W O O O Zr O O O Zr O O O W O O Zr O O O O O O Zr W O O O W Zr", "tags": "111010100110101011000100100011101000011111101111011010101000010100111010111121111111212121222221221212221222122122211111211122211122221122122121111111111111111111111111111111111111111111", "positions_angstrom": [[1.683, 8.621, 13.531], [6.43, 9.515, 10.63], [1.783, 8.147, 11.982], [6.634, 8.382, 7.68], [7.705, 1.687, 13.474], [3.826, 2.789, 8.995], [9.368, 5.744, 10.853], [9.465, 2.589, 8.448], [0.504, 2.255, 7.984], [8.002, 4.123, 12.773], [0.594, 2.8, 11.984], [0.215, 10.23, 7.941], [4.914, 10.009, 10.634], [9.564, 5.928, 6.26], [2.173, 4.002, 18.571], [0.152, 10.073, 6.306], [2.162, 3.75, 13.974], [6.174, 5.757, 11.687], [8.408, 1.641, 6.011], [4.251, 2.934, 7.455], [5.741, 6.997, 7.682], [3.487, 1.474, 11.401], [5.97, 5.375, 7.603], [7.142, 5.053, 6.539], [6.623, 8.232, 11.561], [5.689, 0.572, 6.273], [8.088, 7.968, 7.137], [10.138, 7.206, 8.571], [10.411, 1.654, 11.089], [2.763, 4.006, 11.152], [5.569, 4.96, 10.425], [8.391, 1.663, 7.646], [3.808, 2.852, 10.623], [6.766, 9.087, 9.122], [2.854, 0.858, 6.319], [1.548, 0.157, 5.646], [4.211, 0.313, 5.603], [1.058, 0.948, 10.167], [0.027, 6.647, 10.063], [5.594, 2.987, 13.994], [5.273, 3.463, 10.994], [10.437, 5.07, 13.153], [4.185, 5.739, 9.986], [4.683, 4.481, 7.156], [0.673, 3.631, 13.353], [3.718, 10.359, 11.647], [5.908, 7.408, 13.974], [9.355, 2.326, 10.044], [3.076, 2.492, 6.394], [8.182, 0.386, 12.641], [0.407, 7.834, 11.131], [6.43, 4.784, 9.038], [1.393, 5.775, 9.813], [9.149, 4.119, 8.051], [6.645, 7.016, 12.576], [2.651, 0.53, 7.929], [8.203, 6.687, 13.061], [9.586, 7.378, 7.037], [9.504, 0.503, 5.612], [8.792, 3.213, 5.612], [6.974, 1.133, 5.422], [3.987, 10.004, 13.207], [6.045, 9.573, 6.767], [7.26, 3.174, 13.916], [5.433, 1.809, 7.31], [8.686, 4.574, 6.557], [7.342, 0.188, 11.262], [9.001, 5.386, 12.428], [2.729, 5.584, 10.719], [1.196, 0.878, 8.563], [8.059, 9.625, 13.638], [10.424, 8.464, 6.14], [8.505, 2.686, 22.922], [1.292, 6.752, 18.836], [1.366, 2.66, 22.923], [8.391, 6.633, 21.066], [10.19, 1.263, 24.763], [3.281, 3.779, 22.51], [4.947, 7.918, 22.863], [6.787, 2.667, 20.96], [5.183, 1.415, 20.756], [10.236, 4.056, 22.365], [10.147, 9.247, 22.463], [6.668, 9.339, 22.47], [6.69, 5.042, 26.151], [1.661, 5.074, 22.162], [4.941, 8.994, 26.516], [5.056, 2.662, 22.913], [4.941, 7.626, 25.045], [4.753, 5.16, 22.35], [3.185, 3.792, 24.565], [6.69, 6.51, 24.757], [10.193, 3.791, 24.568], [10.189, 5.04, 26.154], [3.188, 1.262, 24.76], [8.49, 1.356, 21.402], [4.937, 3.745, 26.516], [1.442, 8.991, 26.517], [6.719, 5.436, 20.869], [10.189, 6.51, 24.761], [4.763, 10.399, 22.167], [1.442, 3.744, 26.528], [1.439, 0.933, 26.578], [8.44, 0.937, 26.577], [1.494, 10.357, 22.714], [8.436, 6.189, 26.575], [6.697, 3.789, 24.568], [4.941, 0.935, 26.57], [5.588, 4.906, 17.34], [4.94, 2.376, 25.044], [6.697, 9.039, 24.562], [5.002, 6.426, 15.746], [1.439, 7.625, 25.042], [1.438, 6.187, 26.575], [8.44, 7.628, 25.043], [1.312, 6.712, 21.013], [8.45, 10.448, 22.876], [0.896, 0.269, 15.204], [10.109, 0.181, 20.986], [1.344, 7.816, 22.822], [10.19, 10.288, 26.148], [3.16, 9.14, 22.355], [9.804, 5.491, 17.34], [6.194, 9.271, 16.5], [3.191, 6.511, 24.761], [6.692, 10.291, 26.147], [10.192, 9.04, 24.561], [8.476, 7.9, 22.868], [6.675, 4.069, 22.403], [8.537, 5.169, 22.556], [1.439, 2.378, 25.052], [8.442, 2.38, 25.05], [3.189, 10.287, 26.147], [8.445, 3.745, 26.526], [3.254, 2.293, 21.154], [3.344, 1.467, 14.613], [3.189, 5.04, 26.152], [6.693, 1.262, 24.757], [6.908, 0.209, 20.95], [4.941, 6.188, 26.578], [8.443, 8.994, 26.518], [5.108, 6.714, 20.98], [3.189, 9.039, 24.56], [3.174, 7.558, 20.995], [6.223, 9.239, 18.33], [1.377, 1.321, 21.266], [3.95, 4.179, 18.34], [2.502, 9.38, 11.19], [5.272, 0.111, 19.034], [10.218, 2.792, 14.399], [6.752, 7.973, 21.026], [7.032, 6.58, 16.075], [3.623, 8.062, 15.863], [0.197, 2.539, 17.171], [1.456, 1.47, 19.139], [7.936, 9.286, 18.672], [10.216, 5.29, 20.548], [2.41, 7.358, 17.413], [2.606, 10.176, 20.447], [4.325, 5.09, 14.58], [7.666, 3.732, 15.4], [10.33, 4.077, 18.675], [8.75, 0.814, 16.041], [3.099, 8.64, 18.464], [3.801, 3.244, 16.456], [2.762, 9.772, 14.781], [10.151, 7.899, 20.844], [5.518, 7.692, 18.837], [2.636, 6.727, 11.881], [3.85, 3.182, 14.696], [1.046, 7.754, 16.41], [2.713, 0.14, 16.989], [7.561, 8.451, 15.167], [9.063, 8.285, 16.32], [4.695, 2.753, 19.075], [4.14, 5.383, 19.667], [8.451, 3.614, 18.491], [3.328, 5.827, 17.04], [8.344, 6.677, 19.018], [7.682, 4.846, 17.089], [2.002, 10.346, 18.598], [10.173, 2.719, 20.839], [9.712, 0.621, 12.108], [0.478, 9.473, 18.396], [10.27, 1.546, 15.753], [9.734, 7.639, 18.029]]}, "structure_after_r2SCAN": {"cell_angstrom": [10.5, 10.5, 32.0], "elements": "O Si Si Si O O O Si O O O O O O O Si O O Si Si O O Si O O Si O O Si O Si O Si O Si O O O Si O O O O O Si Si O O O Si O O O O Si O O Si O O O O O Si O Si O Si Si Si O O O O O Hf O Hf O O Hf Hf Hf Hf Hf O O O Hf O O O O Hf O Hf O O O O O O O O O O O O O Hf O Hf Hf O Hf Hf O O O O Hf Hf O O O Hf O O Hf O Hf Hf Hf O O O Hf O O O O Hf O O W Zr W O O O O O O O O O O W O O O Zr O O O Zr O O O W O O Zr O O O O O O Zr W O O O W Zr", "tags": "111010100110101011000100100011101000011111101111011010101000010100111010111121111111212121222221221212221222122122211111211122211122221122122121111111111111111111111111111111111111111111", "positions_angstrom": [[1.765, 8.701, 13.394], [6.475, 9.608, 10.588], [1.866, 8.192, 11.868], [6.634, 8.382, 7.68], [7.886, 1.702, 13.386], [3.826, 2.789, 8.995], [9.445, 5.752, 10.817], [9.465, 2.589, 8.448], [0.504, 2.255, 7.984], [8.081, 4.169, 12.713], [0.637, 2.892, 11.923], [0.215, 10.23, 7.941], [5.009, 10.23, 10.503], [9.564, 5.928, 6.26], [2.453, 3.949, 18.32], [0.152, 10.073, 6.306], [2.262, 3.836, 13.893], [6.273, 5.784, 11.6], [8.408, 1.641, 6.011], [4.251, 2.934, 7.455], [5.741, 6.997, 7.682], [3.46, 1.518, 11.392], [5.97, 5.375, 7.603], [7.142, 5.053, 6.539], [6.559, 8.322, 11.53], [5.689, 0.572, 6.273], [8.088, 7.968, 7.137], [10.138, 7.206, 8.571], [10.484, 1.707, 11.064], [2.781, 4.048, 11.126], [5.586, 4.965, 10.409], [8.391, 1.663, 7.646], [3.806, 2.88, 10.608], [6.766, 9.087, 9.122], [2.854, 0.858, 6.319], [1.548, 0.157, 5.646], [4.211, 0.313, 5.603], [1.12, 0.98, 10.159], [0.083, 6.661, 10.028], [5.752, 2.922, 13.876], [5.267, 3.487, 11.006], [10.502, 5.13, 13.144], [4.223, 5.757, 9.956], [4.683, 4.481, 7.156], [0.764, 3.697, 13.307], [3.787, 10.411, 11.518], [6.005, 7.395, 13.87], [9.38, 2.334, 10.045], [3.076, 2.492, 6.394], [8.322, 0.397, 12.553], [0.475, 7.872, 11.059], [6.43, 4.784, 9.038], [1.446, 5.801, 9.755], [9.149, 4.119, 8.051], [6.706, 7.059, 12.46], [2.651, 0.53, 7.929], [8.282, 6.762, 12.951], [9.586, 7.378, 7.037], [9.504, 0.503, 5.612], [8.792, 3.213, 5.612], [6.974, 1.133, 5.422], [4.163, 9.982, 13.034], [6.045, 9.573, 6.767], [7.403, 3.164, 13.847], [5.433, 1.809, 7.31], [8.686, 4.574, 6.557], [7.476, 0.218, 11.18], [9.081, 5.418, 12.383], [2.767, 5.614, 10.674], [1.196, 0.878, 8.563], [8.202, 9.621, 13.504], [10.424, 8.464, 6.14], [8.923, 2.648, 22.487], [1.582, 6.711, 18.502], [1.746, 2.652, 22.51], [8.75, 6.599, 20.697], [10.585, 1.241, 24.334], [3.67, 3.79, 22.086], [5.336, 7.894, 22.456], [7.17, 2.664, 20.545], [5.56, 1.406, 20.403], [10.615, 4.03, 21.969], [10.524, 9.238, 22.028], [7.04, 9.335, 22.055], [7.085, 5.02, 25.722], [2.05, 5.055, 21.749], [5.336, 8.972, 26.087], [5.451, 2.62, 22.477], [5.336, 7.604, 24.616], [5.177, 5.138, 22.045], [3.58, 3.77, 24.137], [7.084, 6.488, 24.328], [10.588, 3.769, 24.14], [10.584, 5.018, 25.725], [3.582, 1.24, 24.331], [8.875, 1.343, 20.95], [5.332, 3.723, 26.087], [1.837, 8.969, 26.088], [7.081, 5.424, 20.486], [10.584, 6.488, 24.332], [5.143, 10.364, 21.792], [1.837, 3.722, 26.099], [1.834, 0.911, 26.149], [8.834, 0.915, 26.148], [1.861, 10.347, 22.34], [8.831, 6.167, 26.146], [7.092, 3.767, 24.139], [5.336, 0.913, 26.141], [5.824, 4.852, 17.143], [5.335, 2.354, 24.616], [7.092, 9.017, 24.133], [5.262, 6.34, 15.547], [1.834, 7.603, 24.614], [1.833, 6.165, 26.146], [8.835, 7.606, 24.614], [1.678, 6.694, 20.619], [8.839, 10.43, 22.429], [1.052, 0.224, 15.094], [10.507, 0.176, 20.563], [1.691, 7.803, 22.395], [10.585, 10.266, 25.72], [3.532, 9.119, 21.953], [10.117, 5.421, 17.045], [6.448, 9.167, 16.272], [3.586, 6.489, 24.332], [7.087, 10.269, 25.718], [10.587, 9.018, 24.132], [8.869, 7.876, 22.449], [7.057, 4.046, 21.999], [8.899, 5.14, 22.181], [1.834, 2.356, 24.623], [8.837, 2.358, 24.621], [3.584, 10.265, 25.718], [8.84, 3.723, 26.098], [3.629, 2.257, 20.794], [3.399, 1.496, 14.308], [3.584, 5.018, 25.723], [7.088, 1.24, 24.329], [7.277, 0.213, 20.552], [5.336, 6.165, 26.149], [8.838, 8.972, 26.09], [5.468, 6.684, 20.629], [3.584, 9.017, 24.132], [3.543, 7.511, 20.63], [6.514, 9.109, 18.087], [1.772, 1.296, 20.877], [4.247, 4.105, 18.086], [2.624, 9.38, 11.036], [5.524, -0.032, 18.763], [10.352, 2.801, 14.335], [7.115, 7.974, 20.62], [7.288, 6.497, 15.852], [3.833, 7.976, 15.584], [0.435, 2.407, 17.045], [1.952, 1.411, 18.772], [8.229, 9.222, 18.393], [10.55, 5.297, 20.222], [2.684, 7.307, 17.032], [2.956, 10.092, 20.108], [4.519, 5.053, 14.355], [7.84, 3.697, 15.317], [10.693, 4.038, 18.395], [8.888, 0.772, 15.942], [3.405, 8.531, 18.15], [3.992, 3.165, 16.233], [2.939, 9.806, 14.585], [10.492, 7.895, 20.376], [5.799, 7.522, 18.533], [2.692, 6.761, 11.822], [3.986, 3.175, 14.48], [1.248, 7.611, 16.089], [3.159, 0.048, 16.632], [7.83, 8.328, 14.952], [9.337, 8.264, 16.094], [5.026, 2.642, 18.715], [4.421, 5.206, 19.506], [8.783, 3.588, 18.308], [3.582, 5.741, 16.825], [8.625, 6.59, 18.628], [7.988, 4.855, 16.99], [2.421, 10.27, 18.244], [10.598, 2.72, 20.407], [9.86, 0.624, 12.072], [0.855, 9.482, 18.021], [10.409, 1.485, 15.62], [10.088, 7.596, 17.753]]}, "run_times": ["melt and quench of 2 cells with the learned potential PET-MAD, 64 runs (186 atoms): 4,592 to 6,851 s each on 4 vCPUs (AMD EPYC).", "r²SCAN relaxation, 128 runs (186 atoms): 148 to 1,033 s each on 16 vCPUs (AMD EPYC, Intel Xeon).", "HSE06 single point, 4 runs (186 atoms): 611 to 1,264 s each on 16 vCPUs (AMD EPYC, Intel Xeon)."]}